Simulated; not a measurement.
{"formula": "ZnGeN2", "space_group": "I-42d", "property": "elastic stiffness", "method": {"name": "r²SCAN, from the stresses under strains of about 1% with the atoms relaxed, at 0 K", "program": "dft", "known_error": "In our tests of r²SCAN on semiconductors and insulators without moments, the bulk modulus was typically 6% from the measured one (167 crystals), and the shear modulus 4%, mostly too high (57)."}, "notes": ["The constants are the independent ones, in Voigt's notation, with x along a and y in the plane of a and b.", "The first three moduli are a polycrystal's, as Hill's means of Reuss's and Voigt's bounds, and they give the sound speeds and the Debye temperature. The hydrostatic bulk modulus is a single crystal's, in the limit of zero pressure. The minimum conductivity is Cahill's estimate of what vibrations alone would carry in the same solid fully disordered, at high temperature, and isn't the crystal's.", "An elastically stable crystal can still have unstable vibrations.", "The remaining notes are on the crystal's structure and ground state.", "The gap in r²SCAN is typically 20 to 30% too narrow, by our tests."], "values": {"bulk_modulus_GPa": 187, "shear_modulus_GPa": 103, "young_modulus_GPa": 261, "poisson_ratio": 0.27, "elastically_stable": true, "elastic_constants_GPa": {"C11": 271, "C12": 139, "C13": 150, "C33": 265, "C44": 150, "C66": 141}, "density_g_per_cm3": 6.09, "hydrostatic_bulk_modulus_GPa": 187, "bulk_modulus_bounds_GPa": [187, 187], "shear_modulus_bounds_GPa": [93.7, 112], "universal_anisotropy_index": 1.0, "bulk_over_shear_modulus": 1.82, "young_moduli_along_x_y_z_GPa": [170, 170, 155], "linear_compressibilities_along_x_y_z_per_TPa": [1.81, 1.81, 1.72], "longitudinal_sound_speed_km_per_s": 7.3, "transverse_sound_speed_km_per_s": 4.11, "mean_sound_speed_km_per_s": 4.58, "debye_temperature_K": 607, "minimum_lattice_thermal_conductivity_W_per_m_K": 1.7}, "structure": {"cell": {"a": 4.552, "c": 8.742}, "sites": [["Zn", "4a", 0, 0, 0], ["Ge", "4b", 0, 0, 0.5], ["N", "8d", 0.2823, 0.25, 0.125]], "relaxed_in": "r²SCAN", "starting_structure": "a calculated one from the Alexandria database"}, "ground_state": {"method": "r²SCAN", "program": "dft", "energy_above_hull_meV_per_atom": 6, "magnetic_order": "none"}, "notes_on_the_results": {"notes": ["The remaining notes are on the crystal's structure and ground state.", "The crystal lies 6 meV per atom above another structure of this formula, a measured one (COD 1528213) in space group Pna2_1."]}, "run_times": {"this_property": ["r²SCAN relaxation in a fixed cell for the elastic constants, 4 runs (8 atoms, 200 k-points, 4 steps): 19 to 26 s each on 4 vCPUs (AMD EPYC), summing to 85 s."]}}